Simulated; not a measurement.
{"formula": "Zr5Cu4Al", "space_group": "P4/mmm", "property": "orbital make-up of the electronic states", "method": {"name": "r²SCAN, with Löwdin's projections of the states", "program": "our DFT code", "known_error": "In our tests on 61 crystals, our DFT code and VASP agreed within 0.05 eV on a centre and 1 point on a share nine times in ten, but another choice of orbitals often changes a share by 10 to 60% of itself, and typically moves a centre by 0.1 eV, or by 0.3 for an early metal's d and 0.7 for a metal's p."}, "notes": ["Our DFT code projects the states on free atoms' orbitals, made orthogonal by Löwdin's method, and our own script averages over energy, so counts and shares are approximate.", "A shell's centre is the mean energy of the middle 80% of its filled states, over all its element's atoms, and its marks are the means around their 10% and 90% points. Its count includes its share of the bonds, so a formally empty shell has one too.", "Energies are from the Fermi level, and states are counted down to −12 eV, or −17 for Zr 4d and Al 3p. A shell may have gaps between its marks, so its centre is a mean and needn't be a level. Weight in a distant band can pull a mark far out, and the centre too.", "Densities of states are of both spins, and are converged to about 5%, except beside narrow peaks and in dips. Those at the Fermi level are averaged over about 0.1 eV, so beside a steep edge they take in its tail.", "The rest of the states lies in shells that aren't named, such as most elements' outer s, or in no orbital, as between the atoms. Most metals' empty p shells aren't projected on, so their neighbours' counts and shares take in part of that weight.", "The remaining notes are on the crystal's structure and ground state.", "r²SCAN can give a metal moments that are too large, or that the real one lacks, and can choose the wrong order."], "caution": "The crystal's structure or ground state is in some doubt; see the notes after the results.", "structure": {"cell": {"a": 3.206, "c": 17.232}, "sites": [["Zr", "1a", 0, 0, 0], ["Zr", "2g", 0, 0, 0.1937], ["Zr", "2g", 0, 0, 0.3891], ["Cu", "2h", 0.5, 0.5, 0.0985], ["Cu", "2h", 0.5, 0.5, 0.2875], ["Al", "1d", 0.5, 0.5, 0.5]], "relaxed_in": "r²SCAN", "starting_structure": "a calculated one from the Alexandria database"}, "values": {"filled_shells": {"Zr 4d": {"electrons_per_atom": 3.2, "centre_eV": -1.95, "lower_mark_eV": -4.4, "upper_mark_eV": -0.3}, "Cu 3d": {"electrons_per_atom": 9.6, "centre_eV": -3.36, "lower_mark_eV": -4.0, "upper_mark_eV": -2.4}, "Al 3p": {"electrons_per_atom": 2.3, "centre_eV": -2.54, "lower_mark_eV": -5.6, "upper_mark_eV": -0.8}}, "states_at_the_fermi_level_per_eV_per_atom": 0.6, "mean_states_per_eV_per_atom_in_ranges_from_the_fermi_level": {"−1.5 to 0 eV": 0.79, "−0.3 to 0 eV": 0.77, "0 to 0.3 eV": 0.58, "0 to 1.5 eV": 0.74}, "shares_at_the_fermi_level_percent": {"Zr 4d": 75, "Cu 3d": 8, "Al 3p": 3, "the rest": 15}, "states_at_the_fermi_level_per_eV_per_atom_of_its_element": {"Zr 4d": 0.9, "Cu 3d": 0.12, "Al 3p": 0.15}}, "ground_state": {"method": "r²SCAN", "program": "our DFT code", "energy_above_hull_meV_per_atom": 63, "magnetic_order": "ferromagnetic", "kind_of_order_is_decided_in_this_method": false}, "notes_on_the_results": {"notes": ["Within 1.5 eV of the Fermi level the density of states, per eV and atom and averaged over about 0.1 eV, is highest (0.99) at −0.50 eV. Within 1.5 eV of the Fermi level it is lowest (0.55) at −1.45 eV.", "The remaining notes are on the crystal's structure and ground state.", "The magnetic order is undecided, since the lowest states are too close to rank with confidence."]}, "run_times": {"this_property": ["Our DFT code, r²SCAN single point with density of states (10 atoms, 363 k-points, 1,600-point k-mesh for the density of states, spin-polarised): 54 s on 16 vCPUs (AMD EPYC)."]}}